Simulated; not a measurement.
{"formula": "Zr2CoAs", "space_group": "Amm2", "property": "magnetic ground state among collinear orders", "method": {"name": "r²SCAN", "program": "dft", "known_error": "On metals of V to Ni other than oxides and halides in our tests, it told rightly whether a magnet has a net moment or is an antiferromagnet in 82 of 96, made strong magnets' net moments 14% too large on average, and gave moments to 13 of 22 that have no magnetic order. Its competing phases and elements may have used any of our builds. Put on one zero, their energies agreed within 0.13 meV per atom in nine of ten, but about one magnetic run in fifty ended in another state."}, "notes": ["The moments are spins alone, and a site's is that within a sphere whose radius is about 0.4 of its atom's shortest bond.", "A label such as Zr1 counts that element's sites, in the structure's order.", "r²SCAN puts the magnetic metals Cr, Fe and Co too low in energy beside many of their compounds, so one that has been made can seem unstable, most of all where that element is among its competing phases.", "Plain r²SCAN's moments in the antiferromagnetic metals that we tested were about right where the measured ones are large, but 1 to 2 μB too high where those are about 2 μB or less. Plain r²SCAN also gives moments, small or large, to many metals that have no magnetic order."], "caution": "Some of these results are doubtful; see the notes after them.", "structure": {"cell": {"a": 3.804, "b": 3.721, "c": 10.063}, "sites": [["Zr", "2a", 0, 0, 0], ["Zr", "2b", 0.5, 0, 0.2891], ["Co", "2a", 0, 0, 0.7361], ["As", "2b", 0.5, 0, 0.5737]], "relaxed_in": "r²SCAN", "starting_structure": "a calculated one from the Alexandria database"}, "values": {"magnetic_order": "antiferromagnetic", "kind_of_order_is_decided_in_this_method": true, "net_moment_μB_per_formula_unit": 0.0, "site_moments_μB": {"Zr1": [0.12, -0.12], "Co": [1.5, -1.5]}, "list_of_orders": [{"order": "the ground state's order (spins opposed in all of the Co–Co pairs at 3.67 Å, all at 3.84 Å and half at 5.37 Å)", "energy_meV_per_magnetic_atom": -16.9}, {"order": "spins opposed in all of the Co–Co pairs at 3.67 Å, none at 3.84 Å and half at 5.37 Å", "energy_meV_per_magnetic_atom": -8.9}, {"order": "spins opposed in none of the Co–Co pairs at 3.67 Å, none at 3.84 Å and all at 5.37 Å", "energy_meV_per_magnetic_atom": -7.0}, {"order": "spins opposed in all of the Co–Co pairs at 3.67 Å, half at 3.84 Å and half at 5.37 Å", "energy_meV_per_magnetic_atom": -2.5}, {"order": "parallel spins", "energy_meV_per_magnetic_atom": 0}]}, "ground_state": {"method": "r²SCAN", "program": "dft", "energy_above_hull_meV_per_atom": 39}, "notes_on_the_results": {"notes": ["By their coarse meshes of k-points, the list's energies can be several meV off.", "Another structure of this formula, one built by analogy with a form of Zr₂CoP, in space group P2_1/m, lies 17 meV per atom below the crystal.", "Spins are opposed in all of the Co–Co pairs at 3.72 Å and in all at 3.80 Å. The spins form alternating (111) layers, 2.6 Å apart.", "This is the lowest state found from eight collinear starts. The list's distances and energies, per Co, are from rougher runs with fewer k-points, on the structure relaxed from parallel spins. With the two compared states relaxed and with the full k-points, this state lies 33 meV per Co below parallel spins. The list leaves out further states, from −2.3 up.", "In its magnetic order, a distortion strains the crystal by up to 0.2%, which is averaged out in the structure that is given."]}}